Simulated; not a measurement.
{"formula": "Tb2Al3Si2", "space_group": "C2/m", "property": "surface energy and work function", "of": {"face": "(0 0 1)", "termination": "half a plane of Al, with Al at 0.86 Å and Tb at 2.09 Å beneath it as cut"}, "method": {"name": "r²SCAN on a slab", "program": "our DFT code", "known_error": "In our r²SCAN tests, work functions were 0.2 eV too low on average and up to 0.7 (37 faces of 16 crystals), and five elements' mean surface energies within 21% of measurement; compounds' are untested."}, "notes": ["The surface stress is rough: in our test on one face of a metal, it went from 0.8 to 1.9 N/m with the mesh and the thickness.", "The cut leaves half of one plane on each side, and a face that ends in a whole plane can have very different values.", "The cut breaks 24.3 Al–Al (2.77 to 3.07 Å), 19.4 Tb–Al (3.02 to 3.23 Å) and 4.9 Al–Si (2.71 Å) bonds per nm², for the two new faces together.", "The slab is bare and stoichiometric. A learned potential (PET-OMat) chose its cut and starting positions, from which r²SCAN relaxed it. A reconstruction may have been missed, and no other thickness was tried.", "The remaining notes are on the crystal's structure and ground state.", "Tb is calculated as trivalent, with its 4f electrons held in the core, so their moment and levels are left out. Its PAW file is pslibrary's, regenerated with an added f projector that was set by agreement with VASP."], "structure": {"cell": {"a": 10.18, "b": 4.047, "c": 6.609, "beta": 101.15}, "sites": [["Tb", "4i", 0.3799, 0, 0.6779], ["Al", "2a", 0, 0, 0], ["Al", "4i", 0.3066, 0, 0.132], ["Si", "4i", 0.092, 0, 0.6412]], "relaxed_in": "r²SCAN", "starting_structure": "a measured one from the Crystallography Open Database", "slab": {"atoms": 28, "thickness_A": 13.0, "surface_cell": {"a": 5.48, "b": 7.92, "gamma": 108.3}}}, "values": {"surface_energy_J_per_m2": 1.19, "work_function_eV": 4.44, "tensile_surface_stress_averaged_over_directions_N_per_m": 0.2, "outer_atoms_move_out_from_slab_middle_A": {"Al": -0.07}}, "ground_state": {"method": "r²SCAN", "program": "our DFT code", "energy_above_hull_meV_per_atom": 4, "magnetic_order_without_4f_moments": "none"}, "notes_on_the_results": {"notes": ["Another cut of this face gives 1.28 J/m²."]}, "run_times": {"this_property": ["The learned potential PET-OMat, first guess at the structure, which DFT may not use (7 atoms): 6 s on 4 vCPUs (AMD EPYC).", "The learned potential PET-OMat, screening and relaxations of candidate slabs, 3 runs (at most 112 atoms): from 23 s (1 face) to 97 s (15 faces) on 16 vCPUs (AMD EPYC), summing to 2.4 min.", "Our DFT code, r²SCAN relaxation in a fixed cell, 4 runs (cell with vacuum): from 29 s (14 atoms, 81 k-points, 5 steps) to 73 s (35 atoms, 28 k-points, 5 steps) on 16 vCPUs (Intel Xeon), summing to 4.0 min.", "Our DFT code, r²SCAN single point, 8 runs: from 19 s (7 atoms, 1,960 k-points) to 1.9 min (42 atoms, 54 k-points, cell with vacuum) on 16 vCPUs (Intel Xeon), summing to 6.8 min.", "Together these used 3.5 vCPU-hours.", "These runs were for 4 cuts of its faces together."]}}